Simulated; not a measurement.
{"series": "Se on N in InN", "what_changes": "the dopant's concentration, and with it the shape of its ordered array", "about": "These values are gathered from the members' own records, and the series may have further members that aren't given here. A pair of members is compared in the methods that have both. The methods disagree on it if two put it in opposite orders, each by more than any stated margin, and it's otherwise too close to tell if one is within that margin. Signs are counted likewise. A percentage is null where the mean size is within the margin. Agreement between methods doesn't show that they're right.", "quantities": [{"quantity": "free electrons for each dopant, with holes negative", "methods_and_checks": ["Plane-wave PAW calculations in VASP 6.6.1 (our patched build) of ordered supercells with the undoped lattice, on r²SCAN's structures (with rVV10 in a layered host), with no spin–orbit coupling. Our own script unfolds their bands onto the host's."], "members": [{"member": "1.39% of the N sites (4.5×10²⁰ cm⁻³)", "note": "In r²SCAN a band edge isn't well defined.", "r²SCAN": 1.0, "TASK": 1.0, "LAK": 1.0}, {"member": "2.78% of the N sites (8.9×10²⁰ cm⁻³)", "note": "In r²SCAN a band edge isn't well defined.", "HSE06": 1.0, "r²SCAN": 1.0, "TASK": 1.0, "LAK": 1.0}, {"member": "6.25% of the N sites (2.0×10²¹ cm⁻³)", "note": "In r²SCAN a band edge isn't well defined.", "HSE06": 1.0, "r²SCAN": 1.0, "TASK": 1.0, "LAK": 1.0}], "agreement": {"margin": 0.15, "all methods": {"on_each_member's_sign": {"agree": 3, "disagree": 0}, "on_each_pair's_order": {"agree": 0, "disagree": 0, "too_close_to_tell": 3}}, "TASK against r²SCAN": {"on_each_member's_sign": {"agree": 3, "disagree": 0}, "on_each_pair's_order": {"agree": 0, "disagree": 0, "too_close_to_tell": 3}, "mean_difference": 0.0, "mean_absolute_difference_as_percent_of_the_mean_size": 0.0, "mean_absolute_difference_in_changes_between_members_as_percent_of_their_mean_size": null}, "LAK against r²SCAN": {"on_each_member's_sign": {"agree": 3, "disagree": 0}, "on_each_pair's_order": {"agree": 0, "disagree": 0, "too_close_to_tell": 3}, "mean_difference": 0.0, "mean_absolute_difference_as_percent_of_the_mean_size": 0.0, "mean_absolute_difference_in_changes_between_members_as_percent_of_their_mean_size": null}, "HSE06 against r²SCAN": {"on_each_member's_sign": {"agree": 2, "disagree": 0}, "on_each_pair's_order": {"agree": 0, "disagree": 0, "too_close_to_tell": 1}, "mean_difference": 0.0, "mean_absolute_difference_as_percent_of_the_mean_size": 0.0, "mean_absolute_difference_in_changes_between_members_as_percent_of_their_mean_size": null}}}, {"quantity": "the change in the gap between the host's band edges, at the undoped lattice, in eV", "methods_and_checks": ["Plane-wave PAW calculations in VASP 6.6.1 (our patched build) of ordered supercells with the undoped lattice, on r²SCAN's structures (with rVV10 in a layered host), with no spin–orbit coupling. Our own script unfolds their bands onto the host's. None of these functionals has the carriers' dynamical screening, which narrows a real doped crystal's gap, and only the hybrid has part of their exchange. The gap's narrowing by carriers missed our check: for Si in β-Ga₂O₃ and Zn in GaAs, HSE06 gave only about 12% of that inferred from measurements, and the meta-GGAs about 5%. For 11 isovalent dopants in tetrahedral hosts and In₂O₃, HSE06's change of gap, with the lattice free, always had the measured sign, and a median error of 0.02 eV, or 18% (15 to 34% in the meta-GGAs). It missed our check on the differences between one host's dopants. The array's shape matters. For 147 dopants in two shapes of cell, scaled to one concentration, r²SCAN's change of gap differed by a median of 0.012 eV (28% of it), and for one in ten by over 0.04 eV, or more than its own size. The edges are the host's own, at Γ and at Γ, and each is the mean of any states that the dopant splits, at one k-point of the cell. Its own states, a split-off one or another valley may lie further into the gap."], "members": [{"member": "1.39% of the N sites (4.5×10²⁰ cm⁻³)", "note": "In r²SCAN a band edge isn't well defined.", "TASK": 0.002, "LAK": 0.016}, {"member": "2.78% of the N sites (8.9×10²⁰ cm⁻³)", "note": "In r²SCAN a band edge isn't well defined.", "HSE06": -0.044, "TASK": -0.002, "LAK": 0.026}, {"member": "6.25% of the N sites (2.0×10²¹ cm⁻³)", "note": "In r²SCAN a band edge isn't well defined.", "HSE06": -0.128, "TASK": -0.053, "LAK": 0.01}], "agreement": {"margin": 0.01, "all methods": {"on_each_member's_sign": {"agree": 0, "disagree": 1, "too_close_to_tell": 2}, "on_each_pair's_order": {"agree": 1, "disagree": 0, "too_close_to_tell": 2}}, "LAK against TASK": {"on_each_member's_sign": {"agree": 0, "disagree": 0, "too_close_to_tell": 3}, "on_each_pair's_order": {"agree": 1, "disagree": 0, "too_close_to_tell": 2}, "mean_difference": 0.035, "mean_absolute_difference_as_percent_of_the_mean_size": 184.2, "mean_absolute_difference_in_changes_between_members_as_percent_of_their_mean_size": 89.1}, "HSE06 against TASK": {"on_each_member's_sign": {"agree": 1, "disagree": 0, "too_close_to_tell": 1}, "on_each_pair's_order": {"agree": 1, "disagree": 0}, "mean_difference": -0.0585, "mean_absolute_difference_as_percent_of_the_mean_size": 212.7, "mean_absolute_difference_in_changes_between_members_as_percent_of_their_mean_size": 64.7}}}, {"quantity": "the Fermi level's depth into the conduction band, in eV", "methods_and_checks": ["Plane-wave PAW calculations in VASP 6.6.1 (our patched build) of ordered supercells with the undoped lattice, on r²SCAN's structures (with rVV10 in a layered host), with no spin–orbit coupling. Our own script unfolds their bands onto the host's. The rise of the absorption edge, or of the Fermi level over the valence edge, missed our check: for 10 donors in oxides and GaN, HSE06's was always above the measured one, by a median of 0.24 eV, or 82%, and the meta-GGAs' by 0.23 to 0.29 eV. It had the right order in 39 of the 41 pairs of one lab's samples that differ by over 0.05 eV. Between two shapes of cell, for 120 donors and acceptors in r²SCAN, the dopant's effect on the Fermi level differed by a median of 0.006 eV (2% of its depth), and for one in ten by over 0.04 eV (9%). Its effect on the mass differed by under 4% of the mass for nine in ten."], "members": [{"member": "1.39% of the N sites (4.5×10²⁰ cm⁻³)", "note": "In r²SCAN a band edge isn't well defined.", "TASK": 1.17, "LAK": 1.171}, {"member": "2.78% of the N sites (8.9×10²⁰ cm⁻³)", "note": "In r²SCAN a band edge isn't well defined.", "HSE06": 1.577, "TASK": 1.525, "LAK": 1.503}, {"member": "6.25% of the N sites (2.0×10²¹ cm⁻³)", "note": "In r²SCAN a band edge isn't well defined.", "HSE06": 2.104, "TASK": 2.013, "LAK": 1.961}], "agreement": {"margin": 0.03, "all methods": {"on_each_member's_sign": {"agree": 3, "disagree": 0}, "on_each_pair's_order": {"agree": 3, "disagree": 0}}, "LAK against TASK": {"on_each_member's_sign": {"agree": 3, "disagree": 0}, "on_each_pair's_order": {"agree": 3, "disagree": 0}, "mean_difference": -0.0243, "mean_absolute_difference_as_percent_of_the_mean_size": 1.6, "mean_absolute_difference_in_changes_between_members_as_percent_of_their_mean_size": 6.3}, "HSE06 against TASK": {"on_each_member's_sign": {"agree": 2, "disagree": 0}, "on_each_pair's_order": {"agree": 1, "disagree": 0}, "mean_difference": 0.0715, "mean_absolute_difference_as_percent_of_the_mean_size": 4.0, "mean_absolute_difference_in_changes_between_members_as_percent_of_their_mean_size": 8.0}}}, {"quantity": "the electrons' optical mass, in free electron masses", "methods_and_checks": ["Plane-wave PAW calculations in VASP 6.6.1 (our patched build) of ordered supercells with the undoped lattice, on r²SCAN's structures (with rVV10 in a layered host), with no spin–orbit coupling. Our own script unfolds their bands onto the host's. The masses missed our check against measured plasma energies: for 10 pairs of host and dopant, HSE06's median error was 32%, and the meta-GGAs' 19 to 34%. In HSE06, Mo in In₂O₃ got no mass, and counts as a miss. P in Ge was within 1%, Sn in In₂O₃ about 10% too light, C in GaAs 45% too heavy, and Nb in SrTiO₃ 65% too light. Two labs' masses for Al in ZnO themselves differ by a factor of 1.8. Between two shapes of cell, for 120 donors and acceptors in r²SCAN, the dopant's effect on the Fermi level differed by a median of 0.006 eV (2% of its depth), and for one in ten by over 0.04 eV (9%). Its effect on the mass differed by under 4% of the mass for nine in ten."], "members": [{"member": "1.39% of the N sites (4.5×10²⁰ cm⁻³)", "note": "In r²SCAN a band edge isn't well defined.", "r²SCAN": 0.333, "TASK": 0.308, "LAK": 0.325}, {"member": "2.78% of the N sites (8.9×10²⁰ cm⁻³)", "note": "In r²SCAN a band edge isn't well defined.", "HSE06": 0.38, "r²SCAN": 0.426, "TASK": 0.39, "LAK": 0.413}, {"member": "6.25% of the N sites (2.0×10²¹ cm⁻³)", "note": "In r²SCAN a band edge isn't well defined.", "HSE06": 0.517, "r²SCAN": 0.58, "TASK": 0.532, "LAK": 0.561}], "agreement": {"margin": 0.04, "all methods": {"on_each_member's_sign": {"agree": 3, "disagree": 0}, "on_each_pair's_order": {"agree": 3, "disagree": 0}}, "TASK against r²SCAN": {"on_each_member's_sign": {"agree": 3, "disagree": 0}, "on_each_pair's_order": {"agree": 3, "disagree": 0}, "mean_difference": -0.0363, "mean_absolute_difference_as_percent_of_the_mean_size": 8.1, "mean_absolute_difference_in_changes_between_members_as_percent_of_their_mean_size": 9.3}, "LAK against r²SCAN": {"on_each_member's_sign": {"agree": 3, "disagree": 0}, "on_each_pair's_order": {"agree": 3, "disagree": 0}, "mean_difference": -0.0133, "mean_absolute_difference_as_percent_of_the_mean_size": 3.0, "mean_absolute_difference_in_changes_between_members_as_percent_of_their_mean_size": 4.5}, "HSE06 against r²SCAN": {"on_each_member's_sign": {"agree": 2, "disagree": 0}, "on_each_pair's_order": {"agree": 1, "disagree": 0}, "mean_difference": -0.0545, "mean_absolute_difference_as_percent_of_the_mean_size": 10.8, "mean_absolute_difference_in_changes_between_members_as_percent_of_their_mean_size": 11.0}}}, {"quantity": "the electrons' optical mass over that of the undoped host's rigid bands with as many, less one, in %", "methods_and_checks": ["Plane-wave PAW calculations in VASP 6.6.1 (our patched build) of ordered supercells with the undoped lattice, on r²SCAN's structures (with rVV10 in a layered host), with no spin–orbit coupling. Our own script unfolds their bands onto the host's. Between two shapes of cell, for 120 donors and acceptors in r²SCAN, the dopant's effect on the Fermi level differed by a median of 0.006 eV (2% of its depth), and for one in ten by over 0.04 eV (9%). Its effect on the mass differed by under 4% of the mass for nine in ten."], "members": [{"member": "1.39% of the N sites (4.5×10²⁰ cm⁻³)", "note": "In r²SCAN a band edge isn't well defined.", "r²SCAN": 0.0, "TASK": 0.0, "LAK": 0.0}, {"member": "2.78% of the N sites (8.9×10²⁰ cm⁻³)", "note": "In r²SCAN a band edge isn't well defined.", "HSE06": -1.0, "r²SCAN": 0.0, "TASK": 0.0, "LAK": 0.0}, {"member": "6.25% of the N sites (2.0×10²¹ cm⁻³)", "note": "In r²SCAN a band edge isn't well defined.", "HSE06": -1.0, "r²SCAN": 1.0, "TASK": 1.0, "LAK": 1.0}], "agreement": {"margin": 8.0, "all methods": {"on_each_member's_sign": {"agree": 0, "disagree": 0, "too_close_to_tell": 3}, "on_each_pair's_order": {"agree": 0, "disagree": 0, "too_close_to_tell": 3}}, "TASK against r²SCAN": {"on_each_member's_sign": {"agree": 0, "disagree": 0, "too_close_to_tell": 3}, "on_each_pair's_order": {"agree": 0, "disagree": 0, "too_close_to_tell": 3}, "mean_difference": 0.0, "mean_absolute_difference_as_percent_of_the_mean_size": null, "mean_absolute_difference_in_changes_between_members_as_percent_of_their_mean_size": null}, "LAK against r²SCAN": {"on_each_member's_sign": {"agree": 0, "disagree": 0, "too_close_to_tell": 3}, "on_each_pair's_order": {"agree": 0, "disagree": 0, "too_close_to_tell": 3}, "mean_difference": 0.0, "mean_absolute_difference_as_percent_of_the_mean_size": null, "mean_absolute_difference_in_changes_between_members_as_percent_of_their_mean_size": null}, "HSE06 against r²SCAN": {"on_each_member's_sign": {"agree": 0, "disagree": 0, "too_close_to_tell": 2}, "on_each_pair's_order": {"agree": 0, "disagree": 0, "too_close_to_tell": 1}, "mean_difference": -1.5, "mean_absolute_difference_as_percent_of_the_mean_size": null, "mean_absolute_difference_in_changes_between_members_as_percent_of_their_mean_size": null}}}, {"quantity": "the rise of the vertical absorption edge with electrons, at the undoped lattice, in eV", "methods_and_checks": ["Plane-wave PAW calculations in VASP 6.6.1 (our patched build) of ordered supercells with the undoped lattice, on r²SCAN's structures (with rVV10 in a layered host), with no spin–orbit coupling. Our own script unfolds their bands onto the host's. None of these functionals has the carriers' dynamical screening, which narrows a real doped crystal's gap, and only the hybrid has part of their exchange. The rise of the absorption edge, or of the Fermi level over the valence edge, missed our check: for 10 donors in oxides and GaN, HSE06's was always above the measured one, by a median of 0.24 eV, or 82%, and the meta-GGAs' by 0.23 to 0.29 eV. It had the right order in 39 of the 41 pairs of one lab's samples that differ by over 0.05 eV."], "members": [{"member": "1.39% of the N sites (4.5×10²⁰ cm⁻³)", "note": "In r²SCAN a band edge isn't well defined.", "r²SCAN": 1.36, "TASK": 1.275, "LAK": 1.284}, {"member": "2.78% of the N sites (8.9×10²⁰ cm⁻³)", "note": "In r²SCAN a band edge isn't well defined.", "HSE06": 1.701, "r²SCAN": 1.746, "TASK": 1.683, "LAK": 1.682}, {"member": "6.25% of the N sites (2.0×10²¹ cm⁻³)", "note": "In r²SCAN a band edge isn't well defined.", "HSE06": 2.259, "r²SCAN": 2.287, "TASK": 2.232, "LAK": 2.231}], "agreement": {"margin": 0.03, "all methods": {"on_each_member's_sign": {"agree": 3, "disagree": 0}, "on_each_pair's_order": {"agree": 3, "disagree": 0}}, "TASK against r²SCAN": {"on_each_member's_sign": {"agree": 3, "disagree": 0}, "on_each_pair's_order": {"agree": 3, "disagree": 0}, "mean_difference": -0.0677, "mean_absolute_difference_as_percent_of_the_mean_size": 3.8, "mean_absolute_difference_in_changes_between_members_as_percent_of_their_mean_size": 3.2}, "LAK against r²SCAN": {"on_each_member's_sign": {"agree": 3, "disagree": 0}, "on_each_pair's_order": {"agree": 3, "disagree": 0}, "mean_difference": -0.0653, "mean_absolute_difference_as_percent_of_the_mean_size": 3.6, "mean_absolute_difference_in_changes_between_members_as_percent_of_their_mean_size": 2.2}, "HSE06 against r²SCAN": {"on_each_member's_sign": {"agree": 2, "disagree": 0}, "on_each_pair's_order": {"agree": 1, "disagree": 0}, "mean_difference": -0.0365, "mean_absolute_difference_as_percent_of_the_mean_size": 1.8, "mean_absolute_difference_in_changes_between_members_as_percent_of_their_mean_size": 3.1}}}, {"quantity": "the lattice's mean linear strain over the dopants' density, in Å³", "methods_and_checks": ["r²SCAN in VASP 6.6.1 (our patched build): the stress of an ordered supercell, relaxed at the undoped lattice, over the host's stiffness. Against measured lattices, for 17 dopants in Si, Ge, diamond, GaAs, GaSb and two oxides, the median error in the strain over the dopants' density was 0.25 Å³, or 9%, with every sign right, which passed our check. In those oxides, Nb's in SrTiO₃ was 1% too large, and Sn's in In₂O₃ 37% too small. It has no layered host."], "members": [{"member": "1.39% of the N sites (4.5×10²⁰ cm⁻³)", "note": "In r²SCAN a band edge isn't well defined.", "r²SCAN": 7.38}, {"member": "2.78% of the N sites (8.9×10²⁰ cm⁻³)", "note": "In r²SCAN a band edge isn't well defined.", "r²SCAN": 7.38}, {"member": "6.25% of the N sites (2.0×10²¹ cm⁻³)", "note": "In r²SCAN a band edge isn't well defined.", "r²SCAN": 7.56}]}]}